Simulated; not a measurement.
{"formula": "Ta2Ru3Pt2", "space_group": "C2/m", "property": "orbital make-up of the electronic states", "method": {"name": "r²SCAN, with Löwdin's projections of the states", "program": "our DFT code", "known_error": "In our tests on 61 crystals, our DFT code and VASP agreed within 0.05 eV on a centre and 1 point on a share nine times in ten, but another choice of orbitals often changes a share by 10 to 60% of itself, and typically moves a centre by 0.1 eV, or by 0.3 for an early metal's d and 0.7 for a metal's p."}, "notes": ["Our DFT code projects the states on free atoms' orbitals, made orthogonal by Löwdin's method, and our own script averages over energy, so counts and shares are approximate.", "A shell's centre is the mean energy of the middle 80% of its filled states, over all its element's atoms, and its marks are the means around their 10% and 90% points. Its count includes its share of the bonds, so a formally empty shell has one too.", "Energies are from the Fermi level, and states are counted down to −12 eV, or −17 for Ta 5d. A shell may have gaps between its marks, so its centre is a mean and needn't be a level. Weight in a distant band can pull a mark far out, and the centre too.", "Densities of states are of both spins, and are converged to about 5%, except beside narrow peaks and in dips. Those at the Fermi level are averaged over about 0.1 eV, so beside a steep edge they take in its tail.", "The rest of the states lies in shells that aren't named, such as most elements' outer s, or in no orbital, as between the atoms. Most metals' empty p shells aren't projected on, so their neighbours' counts and shares take in part of that weight.", "These states are calculated without spin–orbit coupling, which would split Pt 5d and Ta 5d."], "structure": {"cell": {"a": 8.784, "b": 3.914, "c": 6.213, "beta": 98.64}, "sites": [["Ta", "4i", 0.4217, 0, 0.2671], ["Ru", "2a", 0, 0, 0], ["Ru", "4i", 0.2889, 0, 0.8637], ["Pt", "4i", 0.1425, 0, 0.4263]], "relaxed_in": "r²SCAN", "starting_structure": "a calculated one from the Alexandria database"}, "values": {"filled_shells": {"Ta 5d": {"electrons_per_atom": 3.8, "centre_eV": -3.02, "lower_mark_eV": -5.9, "upper_mark_eV": -0.7}, "Ru 4d": {"electrons_per_atom": 7.2, "centre_eV": -2.76, "lower_mark_eV": -5.3, "upper_mark_eV": -0.7}, "Pt 5d": {"electrons_per_atom": 8.8, "centre_eV": -4.03, "lower_mark_eV": -6.0, "upper_mark_eV": -1.6}}, "states_at_the_fermi_level_per_eV_per_atom": 0.66, "mean_states_per_eV_per_atom_in_ranges_from_the_fermi_level": {"−1.5 to 0 eV": 1.02, "−0.3 to 0 eV": 0.69, "0 to 0.3 eV": 0.79, "0 to 1.5 eV": 0.62}, "shares_at_the_fermi_level_percent": {"Ru 4d": 52, "Ta 5d": 21, "Pt 5d": 15, "the rest": 12}, "states_at_the_fermi_level_per_eV_per_atom_of_its_element": {"Ta 5d": 0.48, "Ru 4d": 0.8, "Pt 5d": 0.35}}, "ground_state": {"method": "r²SCAN", "program": "our DFT code", "energy_above_hull_meV_per_atom": 101, "magnetic_order": "none"}, "notes_on_the_results": {"notes": ["Within 1.5 eV of the Fermi level the density of states, per eV and atom and averaged over about 0.1 eV, is highest (1.30) at −1.30 eV. Within 1.5 eV of the Fermi level it is lowest (0.41) at +1.10 eV."]}, "run_times": {"this_property": ["Our DFT code, r²SCAN single point with density of states (7 atoms, 600 k-points, 3,564-point k-mesh for the density of states): 38 s on 16 vCPUs (AMD EPYC)."]}}